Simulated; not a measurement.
{"formula": "K2CrI4", "space_group": "I4/mmm", "property": "plasma frequency and Fermi velocity", "method": {"name": "r²SCAN+U+rVV10 (U = 1 eV on Cr)", "program": "The DFT code and BoltzTraP2 26.3.1", "known_error": "In our tests on 28 metals, its plasma frequencies missed the measured ones by 13% in the median and were mostly too high, most of all in the magnets Fe and FeSn, at 1.7 and 2.6 times the measured."}, "notes": ["BoltzTraP2 interpolated the bands from 187 irreducible k-points. The sums over the Fermi surface are at 300 K, without spin–orbit coupling. The plasma frequency is Drude's, unscreened. All electrons are taken to have one mean free path λ, which isn't calculated. Correlations that make electrons heavier are left out.", "These figures depend on the U, and this method can leave a real Mott insulator metallic.", "These are the figures of the magnetic order that is given, and can change much with that order.", "The remaining notes are on the crystal's structure and ground state.", "r²SCAN+U+rVV10 can choose the wrong magnetic order, or give one to a crystal that really has none."], "caution": "The crystal's structure or ground state is in some doubt; see the notes after the results.", "structure": {"cell": {"a": 5.689, "c": 17.152}, "sites": [["K", "4e", 0, 0, 0.3653], ["Cr", "2a", 0, 0, 0], ["I", "4c", 0, 0.5, 0], ["I", "4e", 0, 0, 0.1642]], "relaxed_in": "r²SCAN+U+rVV10 (U = 1 eV on Cr)", "starting_structure": "a calculated one from the Alexandria database"}, "values": {"plasma_frequency_eV": 1.71, "rms_fermi_velocity_1e5_m_per_s": 6.5, "resistivity_times_mean_free_path_1e-16_ohm_m2": 113, "lowest_plasma_frequency_eV": 0.27, "highest_plasma_frequency_eV": 2.08, "resistivity_times_mean_free_path_along_best_axis_1e-16_ohm_m2": 75.9, "resistivity_times_mean_free_path_along_worst_axis_1e-16_ohm_m2": null, "spin_polarisation_of_current_percent": 100}, "ground_state": {"method": "r²SCAN+U+rVV10", "program": "dft", "energy_above_hull_meV_per_atom": 59, "magnetic_order": "ferromagnetic", "kind_of_order_is_decided_in_this_method": false}, "notes_on_the_results": {"notes": ["The plasma frequency is 2.08 eV in the ab plane and 0.27 along c, with a root mean square of 1.71.", "The resistivity times λ is 75.9 × 10⁻¹⁶ Ω m² in the ab plane and 3400 along c, with a harmonic mean of 113. A product of over 999 isn't given as a value, since it is only rough, and the k-mesh's noise can make it far too low.", "The mean plasma frequency is 1.71 eV for the majority spin and 0.00 eV for the minority spin, which add in squares. In these sums the two spins have 0.10 and 0.00 states per eV and atom. With one relaxation time, the current's spin polarisation is 100%, in favour of the majority spin.", "The remaining notes are on the crystal's structure and ground state.", "The magnetic order is undecided, since the lowest states are too close to rank with confidence.", "The Cr ions lie on a symmetry axis and, by a rough count from the net moment, may have their d level partly filled, and no run started from a Jahn–Teller distortion that alternates from ion to ion. So r²SCAN+U+rVV10 could have missed a gap that needs such a distortion, or an order of the orbitals or charges.", "The crystal comes out as a metal with its U, which suits insulators: a U favours moments, and an order of charges or orbitals that would open a gap can be missed."]}, "run_times": {"this_property": ["r²SCAN+U+rVV10 single point with band energies, 5 runs (7 atoms, 288 k-points, spin-polarised): from 19 s (bands at 34 k-points) to 50 s (bands at 320 k-points) on 16 vCPUs (Intel Xeon), summing to 2.6 min.", "BoltzTraP2, band interpolation and Boltzmann transport, 3 runs (7 atoms, 2 bands): from 3 s (34 irreducible k-points) to 4 s (187 irreducible k-points) on 4 vCPUs (AMD EPYC), summing to 10 s.", "Together these used 43 vCPU-minutes."]}}